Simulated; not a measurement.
{"formula": "MgNH", "space_group": "P6/m", "property": "point defect", "of": {"defect": "interstitial N"}, "method": {"name": "r²SCAN supercell at one k-point, searched from several starting structures in PBEsol, corrected for its size, and set against HSE06's band edges", "program": "VASP 6.6.1, with our DFT code for the band edges and the permittivity, and pydefect 0.10.1 for the correction"}, "notes": ["Charges from +3 to −3 were calculated, in a supercell of 108 atoms whose images lie 11.0 Å apart. There, at one mean-value k-point, away from Γ, VASP relaxed 22 defect structures with PBEsol, and then, with r²SCAN, the best at each charge that the defect held. A relaxation stops, often at its first step in the second functional, once it is predicted to gain under 4 meV more in the first or 8 meV in the second, and that gain is counted. One that runs out of steps may have up to 50 meV left. The size correction (after Kumagai and Oba) uses a static permittivity of 5.3 to 7.4 by axis.", "The remaining notes are on the crystal's structure and ground state.", "A real form can lie above another if it is made at high pressure or temperature. DFT can also misrank two forms, as r²SCAN puts rutile above anatase, and hcp Co above bcc.", "The gap in r²SCAN is typically 20 to 30% too narrow, by our tests."], "caution": "Some of these results are doubtful; see the notes after them.", "values": {"stable_charges": null, "transition_levels": null, "formation_energy_with_fermi_level_at_valence_band_top_eV": null, "formation_energy_with_fermi_level_in_mid_gap_eV": null}, "structure": {"cell": {"a": 11.551, "c": 3.683}, "sites": [["Mg", "6j", 0.0709, 0.4269, 0], ["Mg", "6k", 0.1342, 0.7181, 0.5], ["N", "6j", 0.1376, 0.632, 0], ["N", "6k", 0.0756, 0.3459, 0.5], ["H", "6j", 0.2377, 0.6649, 0], ["H", "6k", 0.0571, 0.2493, 0.5]], "relaxed_in": "r²SCAN", "starting_structure": "a measured one from the Crystallography Open Database"}, "ground_state": {"method": "r²SCAN", "program": "our DFT code", "energy_above_hull_meV_per_atom": 6, "magnetic_order": "none"}, "notes_on_the_results": {"notes": ["The band edges are HSE06's, by our DFT code, 3.5 eV apart. Aligned by the mean electrostatic potential, HSE06's valence-band top lies 0.62 eV below r²SCAN's, and its conduction-band bottom 0.13 eV above r²SCAN's, whose gap is 2.76 eV with the supercell's settings. Unless it is said below, a deep level stays put while those edges move, so its depth changes by that edge's shift.", "The defect's levels aren't settled, since at a charge of +3 and +1 a run didn't finish or didn't settle.", "The study goes on without counting those runs of the defect, so none of the numbers below is settled. As the Fermi level rises through the gap, the defect's charge goes from +3 to +2, then +1, then 0, then −1. (+3/+2) lies 0.35 eV above the valence-band top and 3.16 eV below the conduction-band bottom. (+2/+1) lies 1.59 eV above the valence-band top and 1.92 eV below the conduction-band bottom. (+1/0) lies 1.67 eV above the valence-band top and 1.84 eV below the conduction-band bottom. (0/−1) lies 3.14 eV above the valence-band top and 0.36 eV below the conduction-band bottom.", "At a charge of −1, it has 1 H at 1.02 Å, and one H atom has moved 1.3 Å off its site. At a charge of 0, with one unpaired electron and 88% of the atoms' spin on two N, it has 1 H at 1.04 Å, and one H atom has moved 1.2 Å off its site. At a charge of +1, with two unpaired electrons and 89% of the atoms' spin on two N, it has 1 N at 1.28 Å, and one H atom has moved 1.8 Å off its site. At a charge of +2, with one unpaired electron and 89% of the atoms' spin on two N, it has 1 N at 1.19 Å, and one H atom has moved 2.1 Å away from it. At a charge of +3, it has 1 N at 1.12 Å, and one H atom has moved 2.1 Å away from it.", "Formation energy, not settled: 3.13 eV with the Fermi level in mid-gap (−0.48 eV at the valence-band top and 2.76 eV at the conduction-band bottom), with a chemical potential, counted from the element at 0 K, of −1.03 eV for N, in equilibrium with N₂ gas at 1000 K and 1 bar and solid Mg₃N₂ from the Materials Project. By these energies the crystal can't form from H₂ and N₂ at 1000 K and 1 bar (−0.71 eV for H and −1.03 eV for N), so the growth that needs the least of those gases is taken, whether or not it is the best. Where the energy is below zero, the defect would form until it had moved the Fermi level.", "At a charge of +1 the defect can capture an electron from the conduction-band bottom, which frees 1.84 eV. Its luminescence isn't settled, since with the atoms held the charge of 0 didn't stay on the defect, so these numbers are only for information. The atoms then rearrange, by 7.9 amu^½ Å in mass-weighted distance, and give 2.16 eV to phonons, which is more than that, so it gives off no light. Of that relaxation, 0.26 eV is the correction for the cell's size, mostly for the ions' polarisation beyond it. The motion and its forces are only those within the cell. An atom moves by 1.5 Å or more, so that distance is too long if a like site lies nearer. By the forces that set off that motion, the phonons' mean energy is 14 meV, and so the Huang–Rhys factor is 152. The two states' parabolas cross 0.01 eV up, which is the classical barrier to capture without light. Any error in HSE06's gap passes into these energies.", "At a charge of +3 and +1 at least one starting structure didn't settle, or rearranged the whole cell, and is left out. The spin isn't settled, since with no unpaired electrons the charge of +1 lies only about 0.06 eV higher than with two. The search stops at a charge of +3, though the defect has more electrons to lose. So a level may be missing, and the formation energy too high where the Fermi level is low.", "Each charge's spin was chosen at a k-point that splits degenerate levels, and in PBEsol unless another came close there, so a higher one may be the true one. Only its likeliest places were calculated, so a lower one may have been missed. At a charge of +2 and +3 it has pushed one H so far that it may have taken that atom's site, and left that atom as the interstitial. The two may then cost less apart. Only the nearest neighbours are listed, so longer bonds may be left out.", "The remaining notes are on the crystal's structure and ground state.", "The crystal lies 6 meV per atom above another structure of this formula, one from our own calculations in space group Pnma."], "on_the_method": {"known_error": "This sort of defect wasn't checked systematically, but donors' levels deeper than 0.1 eV were 0.4 eV from measured ones on average, and anion vacancies' 0.6 eV; formation energies were 0.5 eV off for Schottky and Frenkel pairs, nearly all in halides, and a like calculation of neutral oxygen vacancies was 0.8 eV off."}}, "run_times": {"this_property": ["Our DFT code, r²SCAN single point (36 atoms, 24 k-points): 11 s on 4 vCPUs (Intel Xeon).", "Our DFT code, HSE06 single point with band energies (36 atoms, 24 k-points, bands at 4 k-points): 2.4 min on 16 vCPUs (Intel Xeon).", "Our DFT code, r²SCAN single point with band energies (36 atoms, 72 k-points, bands at 4 k-points): 7 s on 16 vCPUs (AMD EPYC).", "Our DFT code, r²SCAN DFPT Γ-point phonons, permittivity and Born charges with their ground state (36 atoms, 72 k-points, further k-points of its own for the field's response): 1.7 min on 16 vCPUs (AMD EPYC).", "pydefect, finite-size charge corrections, 36 runs: 2 to 3 s each on 4 vCPUs, summing to 91 s.", "Its runs, timed or not, include those on the perfect crystal, and any on an element, but not those behind its hull of competing phases."]}}